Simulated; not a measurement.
{"formula": "Ca3In2Ga9", "space_group": "Immm", "property": "electric field gradients and quadrupole couplings", "method": {"name": "r²SCAN", "program": "dft", "known_error": "In our tests on 74 crystals, 83 quadrupole couplings of various elements lay typically 10% from the measured ones, and within 25% four times in five, though small ones can be far off."}, "notes": ["The gradients are for atoms at rest. Vzz is the tensor's principal value of largest size. A coupling is the size of eQVzz/h, for the isotope's tabulated quadrupole moment Q (Stone, IAEA, INDC(NDS)-0833, 2021). A site's number counts its element's sites in the structure's order.", "Spin–orbit coupling is left out, which can move the gradients at and beside In. In our tests it moved some heavy elements' by next to nothing, and Bi's in Bi₂Se₃ by over half."], "caution": "Some of these results are doubtful; see the notes after them.", "structure": {"cell": {"a": 4.277, "b": 10.26, "c": 13.408}, "sites": [["Ca", "2a", 0, 0, 0], ["Ca", "4i", 0, 0, 0.3158], ["In", "4h", 0, 0.2122, 0.5], ["Ga", "2d", 0.5, 0, 0.5], ["Ga", "8l", 0, 0.2683, 0.157], ["Ga", "8l", 0, 0.378, 0.3345]], "relaxed_in": "r²SCAN", "starting_structure": "a calculated one from the Alexandria database"}, "values": {"sites": {"Ca1": {"Vzz_1e21_V_per_m2": 0.79, "asymmetry": 0.17, "isotope": "43Ca", "quadrupole_coupling_size_MHz": 0.781, "highest_NQR_line_MHz": 0.167}, "Ca2": {"Vzz_1e21_V_per_m2": 0.7, "asymmetry": 0.8, "isotope": "43Ca", "quadrupole_coupling_size_MHz": 0.691, "highest_NQR_line_MHz": 0.138}, "In": {"Vzz_1e21_V_per_m2": -6.56, "asymmetry": 0.58, "isotope": "115In", "quadrupole_coupling_size_MHz": 123, "highest_NQR_line_MHz": 19.9}, "Ga1": {"Vzz_1e21_V_per_m2": 3.8, "asymmetry": 0.09, "Vzz_axis": "along b", "isotope": "69Ga", "quadrupole_coupling_size_MHz": 15.7, "highest_NQR_line_MHz": 7.87}, "Ga2": {"Vzz_1e21_V_per_m2": 4.46, "asymmetry": 0.95, "Vzz_axis": "at 80° to its shortest bond (to Ga)", "isotope": "69Ga", "quadrupole_coupling_size_MHz": 18.4, "highest_NQR_line_MHz": 10.5}, "Ga3": {"Vzz_1e21_V_per_m2": 1.89, "asymmetry": 0.0, "Vzz_axis": "towards a neighbouring In", "isotope": "69Ga", "quadrupole_coupling_size_MHz": 7.83, "highest_NQR_line_MHz": 3.92}}}, "ground_state": {"method": "r²SCAN", "program": "dft", "energy_above_hull_meV_per_atom": 55, "magnetic_order": "none"}, "notes_on_the_results": {"notes": ["By Löwdin's projections, Ga1's p orbital along the axis of Vzz holds 0.55 electrons, and the two across it 0.69 each on average; Ga2's p orbital along the axis of Vzz holds 0.62 electrons, and the two across it 0.72 each on average; Ga3's p orbital along the axis of Vzz holds 0.74 electrons, and the two across it 0.77 each on average. These counts move charge from anions to cations, so they compare only between sites with like neighbours, and to about 0.03 electron. In our tests an imbalance of under 0.2 electron followed the gradient poorly.", "At Ca1, Ca2 and In, a coarser mesh of k-points may change the gradient by up to a quarter, or by 0.04 × 10²¹ V/m² where it is small.", "Where the asymmetry is near 1, Vzz's sign and axis say little."]}, "run_times": {"this_property": ["r²SCAN single point with electric field gradients, 2 runs (14 atoms): 14 s (288 k-points) and 37 s (675 k-points) on 16 vCPUs (Intel Xeon).", "r²SCAN single point (14 atoms, 288 k-points): 33 s on 16 vCPUs (Intel Xeon).", "Together these used 22 vCPU-minutes."]}}